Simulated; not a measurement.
{"material": "amorphous Zn₅₅Ga₂₈Zr₁₇ oxide", "family": "amorphous oxide semiconductors", "design": {"base": "Zn", "second": "Ga", "second_percent": 28, "third": "Zr", "third_percent": 17, "fourth": null, "fourth_percent": 0}, "nominal_atomic_percent": {"Ga": 12.12, "O": 56.71, "Zn": 23.81, "Zr": 7.36}, "method": "One cell of this glass, which learned potentials quenched from the melt and DFT then relaxed. One cell's values scatter about the glass's. Springs kept the hot anions from pairing. So fast a quench leaves more disorder than a real glass has, and the composition may really crystallise or unmix. VASP then calculated the cells in r²SCAN+rVV10 at one k-point, without spin. A cell counts as relaxed if no force is over 0.15 eV/Å. A learned potential proposes how the ions follow a strain or a field, and directions in which it slides are pinned. That can leave one cell's modulus a fifth too high. The moduli are Voigt's averages, an upper bound. Neighbours are counted within 1.32 times the cation's usual distance to its three nearest anions, and their means are over the cations. The mean bond length averages each kind of bond's median. The formation energy is from the elements' crystals and molecules, whose runs had their own cutoff and k-meshes, with no correction. The electrons' responses are plain r²SCAN's. ε∞ is from our DFT code, by perturbation theory on a 3×3×3 mesh, with the cells as VASP had relaxed them. The ions' part of κ is VASP's, with Born charges from a finite field at one k-point. The spectrum is VASP's, of independent electrons on a 3×3×3 mesh, with the empty bands raised by HSE06's shift. Tauc's line is fitted where α is 30,000 to 200,000 per cm, and no gap is given where it ends well below the cells' lowest transitions. The index is at 633 nm, from our DFT code's ε∞, with that spectrum's dispersion.", "check_against_measurements": {"summary": "Against measurements on dense films and bulk glasses of oxides and oxynitrides, this method's mean error, and its root-mean-square error in a change, were: density 1% low and 5% (45 cases); Young's modulus 18% low and 21% (29 cases); index 1% high and 3% (34 cases); dielectric constant κ 3% low and 37% (76 cases); Tauc gap 13% low and 23% (31 cases, and 1 with no value). Over amorphous materials of all sorts, they were 1% high and 2% for 50 bond lengths, and 1% high and 13% for 53 coordination numbers. No formation energy or thermal conductivity was compared. Those cases had ε∞ from VASP's finite field at one k-point, so the index and κ with our DFT code's ε∞ haven't been compared with measurements.", "properties": {"density": {"bar": "met", "least_change_taken_as_resolved": "12%"}, "Young's modulus": {"bar": "missed, with an error in a change of 21% (23% among films), against a bar of 11% and 64% for predicting no change", "least_change_taken_as_resolved": "26%"}, "refractive index": {"bar": "missed, with an error in a change of 4.1% among films, against a bar of 3.5% and 19% for predicting no change", "least_change_taken_as_resolved": "7%"}, "dielectric constant κ": {"bar": "missed, with an error in a change of 37% (45% among films), against a bar of 15% and 90% for predicting no change", "least_change_taken_as_resolved": "57%"}, "mean bond length": {"bar": "missed, with an error in a change of 2.7% among films, against a bar of 2% and 22% for predicting no change", "least_change_taken_as_resolved": "4%"}, "mean coordination number": {"bar": "missed, with an error in a change of 13% (15% among films), against a bar of 10% and 69% for predicting no change", "least_change_taken_as_resolved": "17%"}}}, "atoms_in_the_cell": {"Ga": 12, "O": 55, "Zn": 23, "Zr": 7}, "density_g_per_cm3": 5.416, "youngs_modulus_gpa": 100.771, "mean_coordination": 4.643, "mean_bond_length_angstrom": 1.994, "formation_energy_ev_per_atom": -2.125, "static_dielectric_constant": 14.202, "refractive_index": 2.04, "bulk_modulus_gpa": 98.584, "shear_modulus_gpa": 37.894, "electronic_dielectric_constant": 4.015, "hse06_gap_between_levels_at_gamma_ev": 3.324, "failures": [], "structure_from_the_learned_potential": {"cubic_cell_side_angstrom": 10.612, "positions_angstrom": {"Ga": [[4.487, 7.503, 0.528], [1.708, 7.217, 10.038], [6.477, 10.047, 4.626], [7.05, 9.786, 1.552], [2.217, 5.071, 4.989], [3.446, 4.115, 10.168], [5.868, 1.849, 2.065], [9.014, 5.584, 3.17], [1.131, 4.744, 8.026], [2.598, 2.031, 7.777], [10.601, 2.933, 3.604], [6.082, 5.217, 9.458]], "O": [[7.738, 5.291, 4.476], [5.835, 7.76, 7.336], [0.362, 9.341, 2.68], [2.744, 10.533, 0.842], [5.034, 6.35, 2.056], [8.744, 7.57, 6.013], [6.073, 2.919, 5.219], [5.549, 1.236, 0.401], [7.092, 3.206, 2.273], [9.878, 4.123, 2.329], [10.119, 6.973, 3.522], [7.454, 10.403, 7.921], [0.763, 8.026, 8.577], [1.151, 1.591, 3.041], [2.61, 6.659, 4.028], [4.247, 1.582, 2.92], [6.079, 2.74, 8.271], [0.609, 4.153, 4.879], [2.641, 0.23, 7.847], [0.959, 2.89, 7.76], [5.175, 4.293, 0.213], [9.255, 2.358, 4.699], [3.309, 4.024, 3.947], [7.524, 9.872, 10.465], [10.301, 0.066, 7.871], [5.131, 10.178, 8.981], [7.855, 4.755, 10.0], [3.031, 9.449, 3.657], [10.468, 0.158, 10.505], [6.979, 5.207, 7.444], [3.132, 2.434, 9.497], [6.022, 8.151, 4.509], [4.439, 4.983, 8.499], [2.622, 7.338, 1.103], [3.604, 2.718, 6.436], [3.532, 7.574, 9.392], [8.939, 2.394, 7.582], [5.083, 0.101, 5.549], [6.071, 7.034, 10.074], [0.503, 9.539, 5.433], [8.3, 1.893, 10.199], [2.52, 4.186, 1.274], [6.62, 0.329, 2.928], [7.863, 6.127, 1.781], [10.02, 5.177, 7.597], [8.235, 10.187, 5.092], [8.635, 7.816, 9.06], [2.26, 5.576, 6.79], [5.346, 8.91, 1.52], [10.595, 6.709, 0.436], [1.909, 5.304, 9.595], [10.456, 3.382, 10.347], [3.221, 8.451, 6.539], [4.927, 5.773, 5.909], [8.213, 8.718, 2.576]], "Zn": [[6.256, 4.877, 1.7], [2.735, 2.736, 2.568], [0.97, 0.146, 1.385], [6.536, 7.443, 2.712], [3.419, 5.476, 2.58], [7.622, 3.228, 4.242], [10.104, 3.307, 6.271], [0.697, 4.769, 0.737], [1.304, 9.546, 7.267], [4.306, 10.039, 7.172], [8.633, 3.422, 0.765], [4.469, 1.832, 4.857], [8.797, 0.529, 6.685], [4.015, 10.238, 2.211], [9.807, 7.096, 7.618], [3.737, 0.572, 10.018], [9.889, 9.353, 9.333], [8.414, 4.129, 8.237], [8.624, 6.465, 10.516], [1.482, 10.515, 4.095], [3.916, 8.088, 4.735], [1.885, 8.011, 2.784], [9.884, 7.967, 1.74]], "Zr": [[6.735, 8.747, 8.894], [6.672, 1.165, 9.299], [5.296, 3.829, 6.789], [10.137, 1.737, 9.26], [3.872, 6.825, 7.51], [6.867, 6.577, 5.903], [9.559, 8.741, 4.509]]}}, "structure_relaxed_by_dft": {"cubic_cell_side_angstrom": 10.577, "positions_angstrom": {"Ga": [[4.472, 7.477, 0.53], [1.695, 7.204, 10.016], [6.452, 10.029, 4.602], [7.049, 9.785, 1.53], [2.228, 5.045, 4.984], [3.424, 4.103, 10.141], [5.852, 1.865, 2.026], [9.002, 5.57, 3.174], [1.115, 4.721, 8.015], [2.577, 2.012, 7.766], [10.57, 2.913, 3.588], [6.058, 5.155, 9.42]], "O": [[7.71, 5.265, 4.472], [5.793, 7.745, 7.3], [0.359, 9.314, 2.681], [2.727, 10.459, 0.83], [5.022, 6.332, 2.055], [8.703, 7.55, 5.986], [6.052, 2.902, 5.217], [5.542, 1.178, 0.386], [7.09, 3.204, 2.266], [9.855, 4.11, 2.313], [10.115, 6.955, 3.524], [7.425, 10.353, 7.869], [0.754, 8.004, 8.546], [1.152, 1.573, 3.02], [2.614, 6.635, 4.026], [4.232, 1.576, 2.881], [6.036, 2.76, 8.272], [0.609, 4.14, 4.857], [2.653, 0.211, 7.868], [0.935, 2.868, 7.729], [5.158, 4.237, 0.238], [9.227, 2.328, 4.693], [3.326, 3.986, 3.944], [7.55, 9.822, 10.407], [10.275, 0.075, 7.844], [5.125, 10.124, 8.952], [7.833, 4.724, 9.979], [3.044, 9.417, 3.634], [10.437, 0.159, 10.468], [6.93, 5.202, 7.442], [3.096, 2.413, 9.49], [6.008, 8.12, 4.497], [4.386, 4.961, 8.489], [2.609, 7.289, 1.122], [3.559, 2.708, 6.41], [3.524, 7.575, 9.374], [8.877, 2.38, 7.568], [5.052, 0.122, 5.519], [6.056, 6.985, 10.034], [0.518, 9.53, 5.422], [8.269, 1.872, 10.175], [2.498, 4.186, 1.282], [6.615, 0.356, 2.915], [7.852, 6.123, 1.779], [9.974, 5.149, 7.545], [8.214, 10.165, 5.066], [8.601, 7.772, 9.001], [2.249, 5.56, 6.781], [5.356, 8.882, 1.502], [10.544, 6.705, 0.437], [1.893, 5.3, 9.575], [10.433, 3.393, 10.297], [3.188, 8.424, 6.517], [4.895, 5.748, 5.891], [8.202, 8.709, 2.575]], "Zn": [[6.252, 4.875, 1.698], [2.727, 2.725, 2.538], [0.964, 0.156, 1.393], [6.526, 7.438, 2.688], [3.403, 5.464, 2.57], [7.595, 3.207, 4.234], [10.062, 3.297, 6.252], [0.68, 4.775, 0.754], [1.315, 9.502, 7.251], [4.31, 9.996, 7.138], [8.61, 3.405, 0.764], [4.418, 1.856, 4.812], [8.776, 0.539, 6.652], [4.025, 10.209, 2.184], [9.793, 7.076, 7.564], [3.696, 0.526, 9.956], [9.826, 9.326, 9.298], [8.377, 4.123, 8.207], [8.578, 6.452, 10.47], [1.513, 10.485, 4.086], [3.915, 8.063, 4.716], [1.863, 7.977, 2.795], [9.842, 7.956, 1.728]], "Zr": [[6.706, 8.694, 8.864], [6.661, 1.152, 9.24], [5.246, 3.818, 6.763], [10.106, 1.737, 9.232], [3.847, 6.808, 7.497], [6.842, 6.567, 5.878], [9.541, 8.735, 4.488]]}}, "run_times": ["r²SCAN response to a field in our DFT code, 4 runs (97 to 102 atoms): 27 to 29 s each on one H100."]}